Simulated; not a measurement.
{"material": "amorphous In₁₇Ge₁₅Se₆₈", "nominal_atomic_percent": {"Ge": 15.0, "In": 17.0, "Se": 68.0}, "how_its_cells_were_made": "A learned potential (a NEP) cooled 6 melts of about 100 atoms (starting temperature 1200 K) at 0.7 K/ps, under 0.3 GPa, and another, PET-MAD, annealed them. VASP, in r²SCAN+rVV10 without spin, then relaxed each glass's atoms and volume at 0 K. The melts were cooled under a load, which was chosen to bring six trial glasses near their measured densities. So fast a quench leaves more disorder than a real glass has, and the composition may really crystallise or unmix.", "cell": "Number 2 of 6. One cell's values scatter about the glass's.", "atoms_in_the_cell": {"Ge": 15, "In": 18, "Se": 70}, "structure": {"method": "A learned potential's quench, last relaxed in r²SCAN+rVV10 by our DFT code.", "cubic_cell_side_angstrom": 14.357, "positions_angstrom": {"Ge": [[3.6, 3.21, 4.84], [3.93, 1.16, 1.47], [12.37, 13.4, 10.32], [7.55, 3.13, 10.69], [9.13, 12.27, 5.15], [3.45, 0.16, 7.07], [12.08, 14.06, 2.23], [4.45, 11.77, 0.93], [10.95, 7.5, 3.56], [0.39, 2.17, 6.53], [12.9, 4.27, 14.28], [4.44, 3.73, 12.99], [7.09, 6.72, 9.76], [6.43, 12.31, 7.62], [10.68, 7.25, 8.92]], "In": [[14.23, 8.49, 10.06], [13.86, 7.84, 0.3], [3.5, 7.0, 10.2], [4.25, 8.05, 1.94], [11.35, 2.68, 8.9], [11.06, 1.32, 5.24], [12.02, 10.43, 2.51], [7.95, 9.36, 1.83], [9.01, 0.11, 10.94], [6.5, 0.92, 13.58], [7.94, 11.92, 13.17], [0.92, 8.71, 3.91], [0.78, 5.19, 11.89], [1.86, 4.99, 1.04], [1.71, 13.01, 10.19], [10.36, 5.16, 6.35], [8.21, 5.58, 2.55], [13.94, 13.8, 13.72]], "Se": [[0.17, 9.97, 1.68], [9.0, 14.32, 13.57], [12.07, 5.33, 8.41], [10.99, 3.15, 0.76], [6.09, 11.29, 2.74], [11.85, 12.45, 0.53], [1.91, 4.03, 6.28], [6.22, 1.26, 1.83], [9.88, 2.84, 11.16], [3.3, 4.26, 11.03], [11.04, 5.16, 3.86], [8.02, 10.77, 6.63], [1.79, 7.04, 13.53], [2.88, 10.62, 9.14], [9.49, 11.53, 2.94], [4.98, 1.69, 6.01], [0.6, 3.15, 13.66], [12.65, 8.29, 12.34], [3.66, 1.47, 13.39], [11.14, 8.14, 1.31], [6.55, 0.96, 10.52], [9.2, 7.18, 10.78], [2.4, 2.43, 2.85], [8.61, 7.91, 3.95], [6.53, 7.25, 1.06], [9.06, 9.86, 13.95], [12.93, 12.7, 4.14], [12.45, 5.39, 12.27], [6.86, 3.71, 12.93], [7.75, 14.23, 5.11], [6.42, 7.72, 7.67], [9.59, 2.69, 6.89], [1.12, 7.96, 6.48], [2.64, 10.79, 4.22], [11.44, 13.02, 5.96], [11.27, 11.63, 11.49], [2.5, 6.67, 3.24], [2.29, 9.36, 11.08], [9.5, 4.94, 0.32], [13.96, 2.18, 8.75], [10.65, 14.22, 8.91], [5.72, 7.3, 11.55], [0.8, 9.88, 7.69], [0.93, 6.16, 9.47], [7.43, 0.09, 7.44], [12.03, 9.16, 8.86], [13.29, 10.66, 12.23], [13.74, 5.59, 1.78], [4.31, 12.3, 6.58], [3.23, 0.6, 9.36], [6.03, 11.69, 9.86], [4.1, 7.21, 7.71], [12.83, 0.8, 11.78], [1.41, 0.08, 5.89], [13.25, 2.56, 4.77], [3.49, 9.8, 0.17], [9.36, 7.44, 6.99], [4.41, 4.74, 0.71], [4.72, 9.78, 4.09], [5.43, 12.66, 13.29], [8.31, 11.71, 10.52], [12.37, 8.9, 4.79], [13.94, 12.62, 8.79], [5.09, 5.08, 4.52], [2.97, 13.36, 1.92], [1.72, 12.74, 12.76], [7.23, 4.08, 4.43], [10.1, 0.75, 2.92], [6.87, 4.46, 8.91], [13.85, 1.01, 1.47]]}}, "density": {"method": "The volume that VASP's r²SCAN+rVV10 gave after the learned potential's quench.", "known_error": "It was about 4% under the measured density in 32 chalcogenide glasses and films.", "g_per_cm3": 4.87}, "thermal_conductivity": {"method": "Calculated by the harmonic theory of Allen and Feldman, in r²SCAN+rVV10 without spin, by our plane-wave PAW DFT code. That relaxed the cell's atoms again at its volume, to 0.003 eV/Å, and found its force constants by perturbation theory, at 300 eV and Γ. They were interpolated to 4×4×4 wavevectors, with the long-ranged forces of the Born charges. A mode's diffusivity sums its couplings to the others by the heat flux, and we gave that sum's delta function a Gaussian's standard deviation of 0.4 meV, which is four spacings of the lower half of the modes. The modes have Bose–Einstein statistics, and the structure is frozen at every temperature. Anharmonicity, the long free paths of sound waves, any electrons' heat and a film's interfaces are left out.", "known_error": "It usually reads low, and it failed its check on changes. For about 35 chalcogenide glasses and films at room temperature, it gave a median of about 0.75 of the measured value, and 0.6 to 1.15 for eight in ten. Most bulk selenides read about 0.7, as did Ge₂Sb₂Te₅, the best-measured film, while one laboratory's films and two Te-rich glasses mostly read high. It followed the changes among bulk Ge–Ga–Se glasses, but among like tellurides it did worse than assuming none. Other temperatures are unchecked, and many such glasses soften or crystallise below 600 K.", "at_300_k_w_per_m_k": 0.168, "along_x_y_and_z_at_300_k_w_per_m_k": [0.188, 0.158, 0.158], "by_temperature_w_per_m_k": {"100 K": 0.151, "150 K": 0.16, "200 K": 0.165, "250 K": 0.167, "300 K": 0.168, "400 K": 0.169, "500 K": 0.17, "600 K": 0.17}}, "dielectric_response": {"method": "Perturbation theory in r²SCAN+rVV10 by our DFT code, on one shifted k-point, with the ions' part from the harmonic modes at Γ. One soft mode can dominate that part in a cell.", "known_error": "These weren't checked against measurements, and defect levels in a quenched cell's gap can inflate them. In 99 chalcogenide cells the electronic constant was a median 6% above that of a method in VASP, and the static one 9%. In this cell, the program warned that the k-points may be too few for this response.", "electronic_dielectric_constant": 7.81, "static_dielectric_constant": 13.7, "mean_born_charges_e": {"Ge": 2.6, "In": 3.08, "Se": -1.35}}, "run_times": ["r²SCAN+rVV10 relaxation, perturbation theory with a field and Allen–Feldman sums in our DFT code (103 atoms): 1,091 s on 16 vCPUs (AMD EPYC)."]}